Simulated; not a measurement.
{"formula": "BaPt2Si4", "space_group": "I4/mmm", "property": "optical response and colour of a metal", "method": {"name": "r²SCAN", "program": "dft", "known_error": "In our tests on 21 metals, its reflectance near 633 nm missed the measured one by 4 percentage points in the median, but by 19 to 28 in copper, TiN and AuAl₂, and in an earlier test by 38 in VN."}, "notes": ["The spectrum is that of independent particles, without local fields or spin–orbit coupling. The free electrons' damping isn't calculated, but taken as 0.1 eV. The transitions between bands are smeared by 0.1 eV, and their lifetimes, which would smooth peaks and dips, are left out.", "A reflectance is a flat surface's at normal incidence, and the colour is that of its mirror reflection in daylight. They and ε are means over polarisations. The film is free-standing and has that mean ε, and the sunlight is AM1.5G. The sphere is far smaller than the wavelength, and a value for a range is a mean over photon energy.", "The lowest plasmon is taken as the first energy at which ε₁ rises through zero with an ε₂ under 2, or under 5 if that zero is sharp. The strongest peak of energy loss can lie far higher. Over 8 eV ε₁ often grazes zero, so the plasmon can be many eV wide, and another zero could have counted. Its energy hasn't been tested against measurement."], "structure": {"cell": {"a": 6.894, "c": 6.286}, "sites": [["Ba", "2a", 0, 0, 0], ["Pt", "4d", 0, 0.5, 0.25], ["Si", "8j", 0.2547, 0.5, 0]], "relaxed_in": "r²SCAN", "starting_structure": "a calculated one from the Alexandria database"}, "values": {"unscreened_plasma_energy_of_free_electrons_eV": 4.46, "least_unscreened_plasma_energy_over_polarisations_eV": 4.36, "polarisation_of_plasmon_and_onset": "none, as they are those of the mean ε", "lowest_plasmon_eV": 13.2, "interband_onset_eV": null, "reflectance_percent": {"450 nm": 50, "550 nm": 61, "633 nm": 62, "650 nm": 62}, "permittivity_at_633_nm": {"ε1": -8.0, "ε2": 17}, "interband_ε2": {"0.5 eV": 71, "0.75 eV": 41, "1 eV": 29, "1.25 eV": 21, "1.5 eV": 23, "2 eV": 16, "3 eV": 8.1, "5 eV": 6.8}, "plasmonic_quality_−ε1/ε2_at_633_nm": 0.47, "colour_CIELAB": {"L*": 81, "a*": -1, "b*": 10, "C*": 10}, "sunlight_absorbed_by_an_opaque_piece_percent": 38, "daylight_through_a_10_nm_film_percent": 32, "width_of_hyperbolic_range_eV": 0.0, "absorption_of_a_small_sphere_in_water_um2_per_um3": {"400 to 700 nm": 24, "700 to 1350 nm": 5.7}, "mean_interband_ε2_from_800_to_2500_nm": 34}, "ground_state": {"method": "r²SCAN", "program": "dft", "energy_above_hull_meV_per_atom": 101, "magnetic_order": "none"}, "notes_on_the_results": {"notes": ["The free electrons' plasma energy is 4.46 eV (4.4 across c and 4.7 along c). The mean ε₁ first rises through zero at 3.44 eV, but with an ε₂ of 7.4 that is too damped to count as a plasmon. The lowest zero that is sharp, or has little loss, is the plasmon at 13.20 eV.", "The mean ε₂ of the transitions between bands is already over 1 at 0.3 eV, the lowest energy that is looked at, so no onset is given. A clear window, in which it stays under 1 just above the plasmon, is looked for only where the plasmon lies under 5 eV.", "At 633 nm, depending on the polarisation, it reflects 60% across c and 66% along c, a contrast of 6 points.", "The absorption of a small sphere of it in water has no strong, clear peak between 0.5 and 5 eV, but rises to 59 μm² per μm³ by 5 eV. The sphere's plasmon needs ε₁ near −3.5 and a small ε₂.", "From 4.54 eV to 5.65 eV, ε₁ is negative for one polarisation and positive for another, and that is the widest of several such stretches. But to count as hyperbolic it has to be larger in size than ε₂ in both, and no such range is 0.05 eV wide. Within that stretch it comes nearest at 4.84 eV, where ε is 1.4 + 5.8i across c and −2.6 + 9.2i along c."]}, "run_times": {"this_property": ["r²SCAN single point with independent-particle optics (7 atoms, 8×8×8 k-mesh, 91 bands, k·p interpolation between the k-points): 53 s on 4 vCPUs (AMD EPYC)."]}}